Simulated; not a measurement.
{"formula": "MoS2", "space_group": "P6_3/mmc", "property": "point defect", "of": {"defect": "interstitial Fe"}, "method": {"name": "DD-RSH-CAM supercell at one k-point, with the atoms relaxed from where r²SCAN+rVV10 left them after a search in PBEsol, and corrected for its size, with r²SCAN+rVV10's changes of energy in a larger supercell of 114 atoms", "program": "VASP 6.6.1, with our DFT code for the band gap and the permittivities, and pydefect 0.10.1 for the correction", "known_error": "Only four levels of V to Ni in semiconductors were checked, which were 0.5 eV from measured ones on average and up to 1.2; those tests had no larger supercell and no relaxation in the hybrid. This method failed a later check on impurities of many sorts, though it would have passed without the cases in Ge. It missed 6 of 24 measured levels, and we allowed at most a fifth. With each missed one put at a band edge, it was off by 19% of the gap on average, and a guess of mid-gap by 28%. That leaves out 82 more, which it hadn't settled or hadn't been run for. Of the 17 in hosts other than Ge it missed 3, and was off by 14%, against that guess's 25%."}, "notes": ["Charges from +4 to −2 were calculated, in a supercell of 54 atoms whose images lie 9.5 Å apart. There, at one mean-value k-point, away from Γ, VASP relaxed 35 defect structures with PBEsol, and then, with r²SCAN+rVV10, the best at each charge that the defect held. A relaxation stops, often at its first step in the second functional, once it is predicted to gain under 4 meV more in the first or 8 meV in the second, and that gain is counted. One that runs out of steps may have up to 50 meV left. The size correction (after Kumagai and Oba) uses a static permittivity of 5.8 to 14.8 by axis.", "Only its likeliest places were calculated, so a lower one may have been missed. Only the nearest neighbours are listed, so longer bonds may be left out."], "caution": "Some of these results are doubtful; see the notes after them.", "structure": {"cell": {"a": 3.173, "c": 12.435}, "sites": [["Mo", "2c", "1/3", "2/3", 0.25], ["S", "4f", "1/3", "2/3", 0.6249]], "relaxed_in": "r²SCAN+rVV10", "starting_structure": "a measured one from the Crystallography Open Database"}, "values": {"host_band_gap_eV": 1.47, "stable_charges": null, "transition_levels": [{"charges": "+2/+1", "above_valence_band_eV": null, "below_conduction_band_eV": null}, {"charges": "+1/-1", "above_valence_band_eV": null, "below_conduction_band_eV": null}]}, "ground_state": {"method": "r²SCAN+rVV10", "program": "our DFT code", "energy_above_hull_meV_per_atom": 0, "magnetic_order": "none"}, "notes_on_the_results": {"notes": ["VASP then relaxed the perfect cell and five of the defect's structures in DD-RSH-CAM, on the same lattice but without dispersion forces. The perfect cell's atoms moved by up to 0.02 Å, which gained 0.23 eV, and the defect's structures were given the same moves beforehand. The valence-band top is the perfect cell's highest level, moved by r²SCAN's step from its k-point to the true top. The gap of 1.47 eV is DD-RSH-CAM's by our DFT code on r²SCAN's structure, less the 0.01 eV by which relaxing narrowed it at the cell's k-point. DD-RSH-CAM's share of exact exchange falls from 100% at short range to 8% at long range, which is the inverse of the crystal's electronic permittivity, and is half way between at 0.3 Å. Where a band edge is made of d levels whose shell isn't full, DD-RSH-CAM's gap can be far too wide: by 1 to 3 eV in the monoxides from MnO to NiO (Liu et al., 2020, J. Phys.: Condens. Matter 32, 015502). In our tests it is 0.7 eV too wide in TiO₂, whose shell is empty, and in LiCoO₂, whose cobalt has no moment, it is 6.5 eV where HSE06 gives 4.2.", "With r²SCAN+rVV10, VASP also relaxed the states that are stable or nearly so in a larger supercell, of 114 atoms whose images lie 13.8 Å apart, and corrected them likewise. That changed their energies by +0.23 eV at +2, +0.05 eV at +1, +0.02 eV at 0, +0.03 eV at −1 and +0.13 eV at −2. DD-RSH-CAM wasn't run in that cell, and its energies at those charges are given the same changes. A still larger cell might move a level by up to as much again, either way.", "As the Fermi level rises through the gap, the defect's charge seems to go from +2 to +1, then −1. (+2/+1) isn't settled: at a charge of +1, a further electron may well be held like the one before it, but this method can't show by how much. Whatever that state's energy, the charges +2 and 0 cross 1.33 eV above the valence-band top and 0.14 eV below the conduction-band bottom. (+1/−1) isn't settled: at a charge of +1, a further electron may well be held like the one before it, but this method can't show by how much. The charge of −1 may not be stable at all, since the state at a charge of +1 may lie lower.", "Counting from the valence-band top, the study from r²SCAN+rVV10's energies, in HSE06's gap of 1.5 eV, has (+2/+1) at 0.10 eV; (+1/0) at 0.84 eV; (0/−1) at 1.27 eV; (−1/−2) at 1.37 eV. That puts (+2/+1) 1.37 eV, (+1/0) 0.63 eV, (0/−1) 0.20 eV and (−1/−2) 0.10 eV below HSE06's conduction-band bottom.", "At a charge of +2, with four unpaired electrons and 93% of the atoms' spin on one Fe, it has 6 S at 2.48 Å. At a charge of −1, with one unpaired electron and 49% of the atoms' spin on one Fe, it has 4 S at 2.25 to 2.31 Å.", "The defect's own relaxation in DD-RSH-CAM gained 0.17 eV at +2, 0.13 eV at +1, 0.40 eV at 0, 0.81 eV at −1 and 0.01 eV at −2.", "The following capture's numbers are only for information, and aren't settled, since one of its two states isn't counted as stable. At a charge of −1 the defect can capture a hole from the valence-band top, which frees 1.22 eV. The atoms then move, by 2.3 amu^½ Å in mass-weighted distance, and give 0.15 eV to phonons, so the emission peaks at 1.07 eV. By the forces that set off that motion, the phonons' mean energy is 32 meV, and so the Huang–Rhys factor is 4.7. That makes the band 0.16 eV wide at half its height in the cold, and 0.22 eV at 300 K. The two states' parabolas cross 1.9 eV up, which is the classical barrier to capture without light. Any error in DD-RSH-CAM's gap passes into these energies. This capture is at the level (0/−1), 1.22 eV above the valence-band top and 0.25 eV below the conduction-band bottom. That isn't among the levels above, since the state at a charge of 0 misses being stable by 0.11 eV where it comes nearest. In that state, with two unpaired electrons and 65% of the atoms' spin on one Fe, it has 4 S at 2.22 to 2.32 Å.", "At a charge of −2 at least one starting structure didn't settle, or rearranged the whole cell, and is left out. Where Fe has a partly filled d or f shell, its levels are less sure, since its starting structures and spins come from semilocal functionals, and a hybrid too can misplace such a shell. At a charge of −1 the host's own atoms have taken moments in the hybrid, which the runs without spin lack. That can make it far too stable, so these levels and energies can't be trusted.", "These further numbers aren't settled. By DD-RSH-CAM's own states, at +2, +1, 0, −1 and −2, (+2/−1) lies 0.18 eV below the conduction-band bottom, and (+2/+1) lies 0.07 eV inside the conduction band.", "The functionals r²SCAN+rVV10 and HSE06 agree that this defect can turn positive (a donor level), but not on whether it can also turn negative (an acceptor level): in r²SCAN+rVV10 it is stable at a charge of +2, +1, 0, −1 and −2; in HSE06 at +2, +1 and 0. A level counts here however deep it is, and needn't dope the crystal. The defect has no settled list of charges in DD-RSH-CAM. Of the levels that can be compared, (+1/0) differs most: r²SCAN+rVV10 and HSE06 put it 57% and 88% of the way up their gaps, and differ by 31% of the gap. Levels that aren't settled in DD-RSH-CAM are left out of this comparison, and the functionals may differ more on those. These results aren't independent: each hybrid starts from r²SCAN+rVV10's structures and spins and tries no other charge, and r²SCAN+rVV10 takes HSE06's band edges.", "Across a series of dopants between the atoms in this crystal, r²SCAN+rVV10 and HSE06 mostly agree on the trend of the levels that both give as values. Among 18 dopants, 64 pairs of those levels have the same charges and lie at least 5% of the gap apart in some functional, and both put 55 of these pairs in the same order. That leaves out any level that one of them doesn't settle, on which they may agree less. On whether a dopant can turn positive, negative, both or neither anywhere in the gap, they agree for 22 of the 23 whose stable charges both give. DD-RSH-CAM has too few of those levels to be compared.", "The remaining notes are on the crystal's structure and ground state.", "At its size, the gap in r²SCAN+rVV10 is typically 20 to 40% too narrow, by our tests, and can be under half the real one."]}, "run_times": {"this_property": ["Our DFT code, r²SCAN DFPT permittivity and Born charges with their ground state (6 atoms, 243 k-points, further k-points of its own for the field's response): 32 s on 4 vCPUs (Intel Xeon).", "Our DFT code, RPA@r²SCAN dielectric matrix at one q-point with its ground state (6 atoms, 9 k-points, 973 empty bands, 150 eV screening cutoff): 5 s on 16 vCPUs (AMD EPYC).", "Our DFT code, DD-RSH-CAM single point (6 atoms, 243 k-points): 16 s on 16 vCPUs (AMD EPYC).", "Our DFT code, DD-RSH-CAM's screened stand-in single point with band energies (6 atoms, 243 k-points, bands at 4 k-points): 43 s on 16 vCPUs (AMD EPYC).", "Our DFT code, r²SCAN single point, 2 runs (6 atoms): 4 s (98 k-points) and 9 s (432 k-points) on 4 vCPUs (Intel Xeon).", "Our DFT code, r²SCAN single point with band energies, 4 runs (6 atoms): from 7 s (98 k-points, bands at 8 k-points) to 11 s (98 k-points, bands at 79 k-points) on 4 vCPUs (Intel Xeon), summing to 34 s.", "Our DFT code, HSE06 single point with band energies (6 atoms, 243 k-points, bands at 4 k-points): 47 s on 16 vCPUs (Intel Xeon).", "Our DFT code, r²SCAN DFPT Γ-point phonons, permittivity and Born charges with their ground state (6 atoms, 243 k-points, further k-points of its own for the field's response): 12 s on 16 vCPUs (Intel Xeon).", "pydefect, finite-size charge corrections, 43 runs: 1 to 3 s each on 4 vCPUs, summing to 1.8 min.", "Its runs, timed or not, include those on the perfect crystal, and the semilocal search for the defect's structures."]}}